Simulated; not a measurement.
{"formula": "MgCr2HfS6", "space_group": "R3", "property": "band gap and magnetic moments under pressure", "method": {"name": "r²SCAN, from cells of slightly less and more volume with the shape and atoms relaxed, at 0 K", "program": "dft", "known_error": "In our tests of r²SCAN on nine mostly stiff crystals without moments, the gap's dE/d ln V was on average 1.0 eV from the measured one and its dE/dP 7 meV per GPa, though a soft crystal's error per GPa can be many times that, and those tests say nothing of a magnet's slopes."}, "notes": ["The slopes leave out spin–orbit coupling, which can change them.", "The remaining notes are on the crystal's structure and ground state.", "r²SCAN can choose the wrong magnetic order, or give one to a crystal that really has none."], "caution": "Some of these results are doubtful; see the notes after them.", "values": {"gap_slope_with_pressure_meV_per_GPa": 16.1, "gap_slope_with_log_volume_eV": -1.46, "least_direct_gap_slope_with_log_volume_eV": -0.69, "log_moment_slope_with_log_volume": 0.46, "hydrostatic_bulk_modulus_GPa": 90.8}, "structure": {"cell": {"a": 6.219, "c": 16.893}, "sites": [["Mg", "3a", 0, 0, 0], ["Cr", "3a", 0, 0, 0.1939], ["Cr", "3a", 0, 0, 0.6942], ["Hf", "3a", 0, 0, 0.5038], ["S", "9b", 0.0306, 0.3469, 0.7689], ["S", "9b", 0.0358, 0.6895, 0.2691]], "relaxed_in": "r²SCAN", "starting_structure": "a calculated one from the Alexandria database"}, "ground_state": {"method": "r²SCAN", "program": "dft", "energy_above_hull_meV_per_atom": 91, "band_gap_eV": 0.99, "band_gap_with_spin_orbit_eV": 0.98, "magnetic_order": "ferromagnetic"}, "notes_on_the_results": {"notes": ["With 2% less and more volume (steps of 0.02 in ln V), and the shape and atoms relaxed, in the same magnetic order, the pressure changes by +1.89 and −1.74 GPa, which is a bulk modulus of 90.8 GPa. Each 1% of volume changes a by 0.33% and c by 0.34%.", "The r²SCAN gap changes by +29 meV when squeezed and by −30 meV when stretched, so dE/d ln V is −1.46 eV and dE/dP is 16.1 meV per GPa.", "The least direct gap changes by +12 meV when squeezed and by −15 meV when stretched, so its dE/d ln V is −0.69 eV and its dE/dP is 7.6 meV per GPa.", "The integral of the spin density's size, which is 0.70 μB per atom, changes by −0.90% when squeezed and by +0.94% when stretched, so d ln m/d ln V is 0.46. The net moment doesn't change.", "A slope of under 1 eV in the volume is within the method's error, so even its sign is unsure.", "The remaining notes are on the crystal's structure and ground state.", "Without a U, the gap in r²SCAN of a compound with moments on an open d shell can be several times too narrow."]}, "run_times": {"this_property": ["r²SCAN relaxation in a fixed cell, 5 runs (10 atoms, 6×6×6 k-mesh, spin-polarised): from 16 s (1 step) to 31 s (5 steps) on 16 vCPUs (AMD EPYC), summing to 1.8 min.", "r²SCAN single point with band energies, 3 runs (10 atoms, 6×6×6 k-mesh, bands at 34 k-points, spin-polarised): 12 to 15 s each on 16 vCPUs (AMD EPYC), summing to 41 s.", "Together these used 40 vCPU-minutes."]}}